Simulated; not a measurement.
{"formula": "ZrI2Br", "space_group": "Ama2", "property": "relaxed structure and formation energy", "method": {"name": "r²SCAN+rVV10", "program": "our DFT code", "known_error": "On crystals of molecules or chains in our tests, it missed measured formation enthalpies by 0.07 eV per atom and volumes by 3% on average. Its competing phases and elements may have used any of our builds. Put on one zero, their energies agreed within 0.13 meV per atom in nine of ten, but about one magnetic run in fifty ended in another state."}, "notes": ["A learned potential took the relaxation's first steps, and DFT finished it. No distortion of lower symmetry was looked for, except any that an order of spins or orbitals brings, so the crystal may be unstable against one.", "The values with spin–orbit coupling rest on a further run, with no atom moved and the spins started along c. All the others leave it out. In our tests on six compounds, our DFT code and VASP differed by 0.01 eV per atom on average in the coupling's effect on the formation energy.", "The hull is built from a list of measured and predicted phases of these elements, in the same method. Most of those were relaxed by a learned potential and then loosely by DFT, which in a few left the potential's cell as it was.", "In our tests the cohesive energies of 22 transition metals missed by 0.4 eV per atom on average, and a compound carries its elements' errors in proportion.", "A label such as I1 counts that element's sites, in the structure's order.", "Without a U, r²SCAN+rVV10 can turn an insulating oxide or halide with moments into a metal.", "r²SCAN+rVV10 can give a metal moments that are too large, or that the real one lacks, and can choose the wrong order."], "caution": "Some of these results are doubtful; see the notes after them.", "values": {"formation_energy_eV_per_atom": -1.261, "energy_above_hull_meV_per_atom": 10, "cohesive_energy_eV_per_atom": 3.85, "band_gap_eV": 0.0, "states_at_fermi_level_per_eV_per_atom": 0.14, "unenhanced_sommerfeld_coefficient_mJ_per_K2_per_mol_of_atoms": 0.32, "density_g_per_cm3": 4.9, "volume_Å3_per_atom": 36.04, "magnetic_order": "antiferromagnetic", "kind_of_order_is_decided_in_this_method": false, "net_moment_μB_per_formula_unit": 0.0, "formation_energy_with_spin_orbit_eV_per_atom": -1.248, "band_gap_with_spin_orbit_eV": 0.0, "states_at_fermi_level_with_spin_orbit_per_eV_per_atom": 0.15, "dimensions_of_bonding": 1, "is_polar": true, "nearest_neighbours_Å": {"Zr–Br": 2.72, "Zr–I": 2.9}, "neighbours": {"Zr": "2 Br at 2.72 Å, 4 I (2 at 2.90 and 2 at 2.91 Å) and 2 Zr at 3.21 Å [ZrBr₂I₄ octahedron]", "I1": "2 Zr at 2.90 Å (67° apart)", "I2": "2 Zr at 2.91 Å (67° apart)", "Br": "2 Zr at 2.72 Å (72° apart)"}, "lowest_mixture_of_other_formulas": [{"formula": "ZrI3", "space_group": "Pmmn", "share_of_atoms": 0.667, "formation_energy_eV_per_atom": -1.113, "structure_is_from": "the Materials Project"}, {"formula": "ZrBr3", "space_group": "Pmmn", "share_of_atoms": 0.333, "formation_energy_eV_per_atom": -1.587}], "energy_above_that_mixture_meV_per_atom": 10}, "structure": {"cell": {"a": 6.42, "b": 7.265, "c": 12.362}, "sites": [["Zr", "4a", 0, 0, 0], ["I", "4b", 0.25, 0.1701, 0.1676], ["I", "4b", 0.25, 0.1663, 0.4945], ["Br", "4b", 0.25, 0.1436, 0.844]], "relaxed_in": "r²SCAN+rVV10", "before_relaxation": {"source": "a calculated one from the Open Quantum Materials Database", "space_group": "Ama2", "cell": {"a": 6.468, "b": 7.569, "c": 12.903}, "sites": [["Zr", "4a", 0, 0, 0], ["I", "4b", 0.25, 0.1655, 0.1604], ["I", "4b", 0.25, 0.1782, 0.492], ["Br", "4b", 0.25, 0.1382, 0.8495]]}}, "notes_on_the_results": {"notes": ["The states at the Fermi level are averaged over about 0.1 eV. Its bands overlap so little that this average may be what gives it most of them, so they and the Sommerfeld coefficient are only rough.", "Through its 4 I and 2 Br, Zr shares faces with 2 Zr.", "The strongest bonds, judged by their lengths, form chains, and the shortest contact between those is I–I at 4.02 Å.", "The formation energy is relative to ω-Zr (lower in r²SCAN+rVV10 than its usual form), solid I₂ and solid Br₂.", "Another structure of this formula, one from OQMD in space group Cmcm, lies 4 meV per atom below the crystal, which counts as a tie, and has nearly the same volume.", "The magnetic order is undecided, since the lowest states are too close to rank with confidence.", "Any gap is under 0.05 eV, as the valence and conduction bands touch or nearly do.", "With spin–orbit coupling it has no gap, as the valence and conduction bands overlap by at least 0.03 eV. Without it there is none, as they overlap by at least 0.02 eV. The two overlaps come from different k-points, so a change in them needn't all be the coupling's."]}, "run_times": {"relaxation_and_ground_state": ["The learned potential PET-MAD, first guess at the structure, which DFT may not use (8 atoms): 10 s on 4 vCPUs (AMD EPYC).", "Our DFT code, r²SCAN+rVV10 single point, 6 runs (8 atoms): from 8 s (72 k-points, light settings) to 24 s (64 k-points, spin-polarised, light settings) on 4 vCPUs (Intel Xeon), summing to 2.0 min.", "Our DFT code, r²SCAN+rVV10 single point, 7 runs (16 atoms, spin-polarised, light settings): from 10 s (36 k-points) to 44 s (32 k-points) on 16 vCPUs (Intel Xeon), summing to 2.1 min.", "Our DFT code, r²SCAN+rVV10 relaxation, 5 runs (spin-polarised): from 38 s (8 atoms, 120 k-points, 7 steps) to 88 s (8 atoms, 300 k-points, 4 steps) on 16 vCPUs (Intel Xeon), summing to 4.9 min.", "Our DFT code, r²SCAN+rVV10 single point with band energies, 2 runs (16 atoms, 150 k-points, spin-polarised): 2.4 min (bands at 107 k-points) and 2.9 min (bands at 25 k-points) on 16 vCPUs (Intel Xeon).", "Our DFT code, r²SCAN+rVV10 single point with density of states (16 atoms, 32 k-points, 256-point k-mesh for the density of states, spin-polarised): 52 s on 16 vCPUs (Intel Xeon).", "Our DFT code, r²SCAN+rVV10+SOC single point with density of states (16 atoms, 32 k-points, 256-point k-mesh for the density of states): 1.7 min on 16 vCPUs (Intel Xeon).", "Our DFT code, r²SCAN+rVV10+SOC single point with band energies (16 atoms, 32 k-points, bands at 11 k-points): 84 s on 16 vCPUs (Intel Xeon).", "Together these used 4.5 vCPU-hours."]}}